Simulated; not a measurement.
{"formula": "SmCu3Mn4O12", "space_group": "Im-3", "property": "plasma frequency and Fermi velocity", "method": {"name": "r²SCAN+U (U = 3 eV on Cu and 1.7 eV on Mn)", "program": "Our DFT code and BoltzTraP2 26.3.1", "known_error": "In our tests on 28 metals, its plasma frequencies missed the measured ones by 13% in the median and were mostly too high, most of all in the magnets Fe and FeSn, at 1.7 and 2.6 times the measured."}, "notes": ["BoltzTraP2 interpolated the bands from 76 irreducible k-points. The sums over the Fermi surface are at 300 K, without spin–orbit coupling. The plasma frequency is Drude's, unscreened. All electrons are taken to have one mean free path λ, which isn't calculated. Correlations that make electrons heavier are left out.", "These figures depend on the U, and this method can leave a real Mott insulator metallic.", "These are the figures of the magnetic order that is given, and can change much with that order.", "The remaining notes are on the crystal's structure and ground state.", "Sm is calculated as trivalent, with its 4f electrons held in the core, so their moment and levels are left out. Its PAW file is pslibrary's, regenerated with an added f projector that was set by agreement with VASP.", "r²SCAN+U can choose the wrong magnetic order, or give one to a crystal that really has none."], "caution": "The crystal's structure or ground state is in some doubt; see the notes after the results.", "structure": {"cell": {"a": 7.281}, "sites": [["Sm", "2a", 0, 0, 0], ["Cu", "6b", 0, 0.5, 0.5], ["Mn", "8c", 0.25, 0.25, 0.25], ["O", "24g", 0, 0.1796, 0.2989]], "relaxed_in": "r²SCAN+U (U = 3 eV on Cu and 1.7 eV on Mn)", "starting_structure": "a calculated one from the Materials Project"}, "values": {"plasma_frequency_eV": 2.04, "rms_fermi_velocity_1e5_m_per_s": 3.38, "resistivity_times_mean_free_path_1e-16_ohm_m2": 42.3, "spin_polarisation_of_current_percent": 100}, "ground_state": {"method": "r²SCAN+U", "program": "our DFT code", "energy_above_hull_meV_per_atom": 0, "magnetic_order_without_4f_moments": "ferrimagnetic"}, "notes_on_the_results": {"notes": ["The mean plasma frequency is 2.04 eV for the majority spin and 0.00 eV for the minority spin, which add in squares. In these sums the two spins have 0.14 and 0.00 states per eV and atom. With one relaxation time, the current's spin polarisation is 100%, in favour of the majority spin.", "The remaining notes are on the crystal's structure and ground state.", "The ground state's Fermi level lies about 0.6 eV above a gap of about 0.3 eV, with 1 electron between them for every 20 atoms.", "The crystal comes out as a metal with its U, which suits insulators: a U favours moments, and an order of charges or orbitals that would open a gap can be missed."]}, "run_times": {"this_property": ["Our DFT code, r²SCAN+U single point with band energies, 3 runs (20 atoms, 8×8×8 k-mesh, spin-polarised): from 16 s (bands at 35 k-points) to 53 s (bands at 320 k-points) on 16 vCPUs (AMD EPYC), summing to 90 s.", "BoltzTraP2, band interpolation and Boltzmann transport, 2 runs (20 atoms, 5 bands): 4 s (35 irreducible k-points) and 4 s (76 irreducible k-points) on 4 vCPUs (AMD EPYC).", "Together these used 25 vCPU-minutes."]}}